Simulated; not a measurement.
{"material": "amorphous SiO₂/largely crystalline HfO₂ with an oxide layer of 75% Ba and 25% Y", "family": "dipole layers between amorphous silica and largely crystalline hafnia", "design": {"dopant": "Ba", "codopant": "Y", "share": 25}, "added_cations_1e14_per_cm2": {"Ba": 5.44, "Y": 1.81}, "method": "Learned potentials made this structure. NEP89 quenched the two films, and PET-MAD relaxed them, and then, with every mass set to 25 u, melted the middle of the stack at 5000 K, held it at 3200 K for 4.5 ps, cooled it to 1400 K in 9 ps and then to 100 K, and relaxed it. r²SCAN at 500 eV (PAW, Γ point, dipole correction) then relaxed it for up to 12 steps, towards 0.12 eV/Å. Atoms tagged 0 stayed where the potentials put them, and those tagged 2 moved as one body. The undoped stacks' and crystalline oxides' values were calculated beforehand in the DFT code, with the same PAW files. A threshold shift is the vacuum step of a blank, which is the same stack with a layer of HfO₂, less this stack's.", "check_against_measurements": "This method missed its check: for six elements, differences between mean shifts were 0.32 V off, where 0.25 was allowed and predicting no change gives 0.44. That supports a large change's direction, and not its size. The other quantities are unchecked. No measured shift was compared for Ba. Measured with Y alone, in other stacks: −0.14 V for 0.1 nm of its oxide, and −0.22 V for 0.7 nm (Zheng et al., IEEE Transactions on Electron Devices, 2022).", "limits": "There is no silicon channel, gate metal or fixed charge, and the layer was put at the interface by hand. The potentials have no explicit long-range electrostatics. PET-MAD's energies favour large dipoles more than r²SCAN's do, so it probably exaggerates differences between layers. The slab's free faces can set its gap. The melt's height is fixed by an assumed volume for each oxide, which the added thickness mostly repeats.", "note": "This is one small glass. Its step scatters from glass to glass by 0.6 to 1.2 V, depending on the layer, so only the mean of many is a prediction. A state's shares are as the DFT code divides it among the atoms, and another division would give other shares.", "zero_of_the_shifts": "The blank only adds HfO₂ to HfO₂, which should shift nothing, yet its vacuum step lies 0.26 ± 0.05 V from that of the stack with no layer, for an unknown cause. So the zero of these shifts is unsure by about that much, and those from the blank were mostly more negative than the measured ones.", "threshold_shift_of_all_cells_V": {"mean": -1.22, "standard_error": 0.086, "cells": 128, "mean_from_the_stack_with_no_layer": -0.955}, "r2SCAN": {"vacuum_step_hafnia_less_silica_eV": -1.06, "slab_gap_eV": 3.521, "highest_filled_state_shares": {"O": 0.95, "Si": 0.03, "Hf": 0.0, "Ba": 0.01, "Y": 0.0}, "lowest_empty_state_shares": {"O": 0.42, "Si": 0.0, "Hf": 0.58, "Ba": 0.0, "Y": 0.0}, "threshold_shift_V": 0.094, "largest_force_left_eV_per_angstrom": 0.099, "dopants": {"Ba": {"effective_coordination_number": 6.04, "oxygen_bond_angstrom": 2.767, "share_of_its_oxygens_on_Si": 0.7, "share_of_its_oxygens_on_Hf": 0.37}, "Y": {"effective_coordination_number": 4.55, "oxygen_bond_angstrom": 2.204, "share_of_its_oxygens_on_Si": 0.67, "share_of_its_oxygens_on_Hf": 0.22}}, "Si_O_Si_bridges": 41, "oxygens_on_one_Si": 14, "O_O_bonds": 0}, "HSE06_on_that_structure": {"vacuum_step_hafnia_less_silica_eV": -1.203, "slab_gap_eV": 4.495}, "structure_from_the_learned_potentials": {"cell_angstrom": [10.5, 10.5, 30.0], "elements": "O Si Si Si O O O Si O O O O O O O Si O O Si Si O O Si O O Si O O Si O Si O Si O Si O O O Si O O O O O Si Si O O O Si O O O O Si O O Si O O O O O Si O Si O Si Si Si O O O O Hf O O O Hf Hf O Hf O Hf Hf O O Hf O O O O Hf O O O O Hf Hf O O O Hf O O Hf O O O O Hf O Hf Hf O O Hf Hf Hf O O O O O O O O O Hf O O Hf Hf Hf Hf O O O O Hf O O O O O O O Ba O Ba O Y O O O Ba O Y Ba Ba Ba", "tags": "00010101100101010011101101110001011110000001000010010101011110101100010112121211111222221212111212222222112122211212121121221211112122121122211111111111111111111", "positions_angstrom": [[7.743, 0.365, 5.768], [9.655, 6.299, 8.387], [7.18, 1.645, 6.643], [0.204, 6.271, 11.169], [1.966, 5.513, 5.97], [9.289, 1.686, 10.152], [10.245, 7.582, 7.602], [1.552, 9.042, 10.355], [1.105, 2.111, 11.17], [6.762, 8.245, 5.574], [7.498, 1.3, 8.221], [0.214, 10.003, 10.498], [8.402, 5.485, 7.736], [4.278, 0.725, 12.657], [0.429, 5.288, 8.309], [2.029, 1.503, 15.909], [3.124, 0.401, 6.995], [3.268, 7.054, 7.733], [1.993, 8.974, 15.06], [1.934, 3.508, 11.231], [0.968, 4.816, 11.401], [9.973, 4.476, 6.017], [4.913, 6.97, 11.561], [4.863, 8.706, 11.865], [5.882, 6.712, 7.561], [7.94, 5.612, 16.257], [9.953, 6.454, 12.552], [7.388, 10.303, 10.314], [1.796, 0.036, 7.865], [5.55, 1.588, 6.444], [4.544, 6.226, 8.319], [1.225, 7.491, 10.691], [3.195, 3.532, 8.411], [9.501, 6.438, 10.002], [3.862, 2.194, 13.34], [1.662, 10.401, 15.784], [7.838, 2.456, 14.874], [1.057, 1.199, 8.759], [6.973, 10.341, 8.77], [4.412, 6.795, 5.434], [4.245, 4.676, 7.937], [9.366, 8.758, 5.582], [4.045, 2.17, 8.52], [2.762, 3.848, 9.915], [7.913, 9.271, 6.163], [8.308, 4.665, 6.339], [7.144, 5.593, 5.536], [2.264, 9.379, 8.91], [2.934, 3.232, 12.487], [2.872, 6.86, 6.155], [5.365, 10.351, 8.412], [4.656, 6.596, 9.925], [7.734, 9.245, 7.812], [2.474, 9.701, 11.488], [6.051, 6.814, 5.949], [3.068, 1.872, 14.718], [7.751, 3.126, 6.313], [8.092, 1.144, 11.111], [2.854, 1.64, 17.324], [0.636, 8.32, 14.569], [9.331, 5.114, 15.594], [1.903, 3.441, 7.399], [6.692, 5.498, 15.23], [0.908, 4.65, 6.876], [3.906, 6.39, 12.642], [3.722, 9.68, 12.466], [0.64, 10.018, 6.894], [0.274, 8.526, 6.402], [4.538, 0.976, 7.562], [0.291, 1.126, 10.174], [1.712, 7.989, 5.764], [7.031, 2.218, 11.595], [0.943, 2.358, 18.851], [2.192, 5.843, 22.744], [10.308, 2.342, 20.486], [10.165, 2.348, 22.538], [8.974, 0.767, 20.411], [2.192, 9.343, 22.747], [4.927, 2.329, 20.492], [4.406, 5.765, 20.41], [0.69, 9.715, 18.643], [10.162, 5.7, 20.276], [0.975, 0.552, 20.87], [3.658, 9.342, 24.145], [6.322, 0.599, 23.043], [7.438, 2.35, 22.745], [4.91, 5.848, 22.56], [6.322, 7.597, 23.043], [0.895, 4.117, 20.945], [4.953, 0.596, 24.517], [3.651, 3.74, 19.81], [7.768, 4.099, 24.561], [10.133, 9.409, 20.288], [5.986, 4.129, 20.988], [8.93, 3.747, 20.215], [7.435, 9.349, 22.748], [5.793, 5.721, 19.005], [3.658, 2.342, 24.145], [8.915, 2.347, 24.125], [10.207, 7.598, 24.492], [7.767, 0.6, 24.56], [10.163, 5.846, 22.538], [3.657, 5.842, 24.142], [4.91, 9.348, 22.561], [0.376, 5.235, 18.506], [2.116, 0.58, 18.96], [2.51, 7.592, 24.561], [8.428, 1.062, 17.522], [2.51, 4.092, 24.56], [4.953, 7.594, 24.518], [1.078, 0.592, 23.026], [5.148, 7.578, 17.54], [3.315, 7.687, 18.033], [1.078, 4.092, 23.023], [3.708, 7.688, 20.343], [2.51, 0.592, 24.566], [7.262, 4.356, 19.361], [8.915, 5.846, 24.125], [2.055, 4.166, 18.371], [6.08, 9.565, 18.84], [10.208, 4.094, 24.493], [0.409, 7.559, 20.746], [10.206, 0.597, 24.493], [4.953, 4.096, 24.519], [6.168, 7.741, 20.814], [4.911, 2.349, 22.562], [6.136, 0.589, 20.934], [8.499, 9.006, 19.162], [4.744, 9.429, 20.384], [2.927, 5.925, 18.958], [2.193, 2.341, 22.747], [6.905, 7.602, 18.837], [1.077, 7.593, 23.023], [8.914, 9.347, 24.125], [7.467, 0.518, 19.13], [7.437, 5.848, 22.746], [7.154, 9.528, 14.491], [8.276, 6.168, 19.679], [7.768, 7.597, 24.56], [6.322, 4.098, 23.044], [10.163, 9.347, 22.538], [2.673, 7.922, 16.131], [3.416, 9.551, 18.658], [6.352, 2.402, 19.007], [3.618, 0.809, 20.356], [3.209, 9.228, 13.958], [5.26, 2.813, 13.791], [9.243, 9.336, 16.216], [7.664, 4.36, 17.374], [5.399, 7.692, 14.845], [2.724, 4.486, 16.606], [9.176, 2.849, 16.384], [0.681, 2.341, 15.804], [8.636, 0.455, 12.456], [6.467, 6.683, 11.922], [5.135, 3.543, 16.288], [7.902, 7.067, 17.015], [6.871, 1.031, 13.694], [1.238, 5.674, 14.559], [7.425, 4.492, 12.867], [8.354, 8.445, 12.194]]}, "structure_after_r2SCAN": {"cell_angstrom": [10.5, 10.5, 30.0], "elements": "O Si Si Si O O O Si O O O O O O O Si O O Si Si O O Si O O Si O O Si O Si O Si O Si O O O Si O O O O O Si Si O O O Si O O O O Si O O Si O O O O O Si O Si O Si Si Si O O O O Hf O O O Hf Hf O Hf O Hf Hf O O Hf O O O O Hf O O O O Hf Hf O O O Hf O O Hf O O O O Hf O Hf Hf O O Hf Hf Hf O O O O O O O O O Hf O O Hf Hf Hf Hf O O O O Hf O O O O O O O Ba O Ba O Y O O O Ba O Y Ba Ba Ba", "tags": "00010101100101010011101101110001011110000001000010010101011110101100010112121211111222221212111212222222112122211212121121221211112122121122211111111111111111111", "positions_angstrom": [[7.743, 0.365, 5.768], [9.655, 6.299, 8.387], [7.18, 1.645, 6.643], [0.179, 6.318, 11.147], [1.966, 5.513, 5.97], [9.281, 1.713, 10.102], [10.245, 7.582, 7.602], [1.529, 9.073, 10.348], [1.074, 2.156, 11.158], [6.762, 8.245, 5.574], [7.498, 1.3, 8.221], [0.189, 10.027, 10.481], [8.402, 5.485, 7.736], [4.29, 0.822, 12.514], [0.429, 5.288, 8.309], [2.051, 1.657, 15.769], [3.124, 0.401, 6.995], [3.268, 7.054, 7.733], [1.978, 9.142, 14.95], [1.899, 3.555, 11.207], [0.934, 4.86, 11.38], [9.973, 4.476, 6.017], [4.822, 7.022, 11.554], [4.84, 8.766, 11.806], [5.882, 6.712, 7.561], [7.962, 5.784, 16.104], [9.926, 6.517, 12.522], [7.397, 10.303, 10.307], [1.796, 0.036, 7.865], [5.55, 1.588, 6.444], [4.544, 6.226, 8.319], [1.199, 7.522, 10.658], [3.195, 3.532, 8.411], [9.47, 6.45, 9.989], [3.906, 2.278, 13.233], [1.619, 10.571, 15.663], [7.916, 2.614, 14.705], [1.057, 1.199, 8.759], [6.973, 10.341, 8.77], [4.412, 6.795, 5.434], [4.245, 4.676, 7.937], [9.366, 8.758, 5.582], [4.045, 2.17, 8.52], [2.731, 3.877, 9.891], [7.913, 9.271, 6.163], [8.308, 4.665, 6.339], [7.144, 5.593, 5.536], [2.264, 9.379, 8.91], [2.929, 3.312, 12.436], [2.872, 6.86, 6.155], [5.365, 10.351, 8.412], [4.638, 6.607, 9.919], [7.734, 9.245, 7.812], [2.439, 9.757, 11.469], [6.051, 6.814, 5.949], [3.153, 1.929, 14.62], [7.751, 3.126, 6.313], [8.098, 1.164, 11.072], [2.875, 1.809, 17.176], [0.64, 8.494, 14.41], [9.34, 5.297, 15.41], [1.903, 3.441, 7.399], [6.69, 5.623, 15.113], [0.908, 4.65, 6.876], [3.721, 6.524, 12.588], [3.726, 9.777, 12.396], [0.64, 10.018, 6.894], [0.274, 8.526, 6.402], [4.538, 0.976, 7.562], [0.278, 1.148, 10.165], [1.712, 7.989, 5.764], [7.031, 2.238, 11.529], [0.959, 2.61, 18.674], [2.225, 6.113, 22.57], [10.333, 2.61, 20.316], [10.198, 2.618, 22.363], [9.004, 1.036, 20.222], [2.226, 9.614, 22.572], [4.971, 2.571, 20.319], [4.429, 5.977, 20.249], [0.698, 9.973, 18.481], [10.187, 5.963, 20.093], [1.001, 0.817, 20.703], [3.691, 9.612, 23.97], [6.356, 0.869, 22.868], [7.471, 2.62, 22.57], [4.943, 6.118, 22.386], [6.356, 7.867, 22.868], [0.938, 4.38, 20.762], [4.986, 0.866, 24.342], [3.688, 3.959, 19.613], [7.801, 4.369, 24.387], [10.142, 9.674, 20.112], [6.008, 4.376, 20.818], [8.96, 4.02, 20.076], [7.468, 9.619, 22.573], [5.819, 5.97, 18.855], [3.691, 2.612, 23.97], [8.948, 2.617, 23.951], [10.24, 7.868, 24.317], [7.8, 0.87, 24.386], [10.196, 6.116, 22.363], [3.69, 6.112, 23.968], [4.943, 9.618, 22.387], [0.386, 5.487, 18.323], [2.139, 0.816, 18.827], [2.543, 7.862, 24.386], [8.459, 1.298, 17.341], [2.543, 4.362, 24.386], [4.986, 7.864, 24.343], [1.111, 0.862, 22.851], [5.138, 7.822, 17.417], [3.314, 7.912, 17.929], [1.111, 4.362, 22.848], [3.784, 7.914, 20.193], [2.543, 0.862, 24.391], [7.299, 4.616, 19.201], [8.948, 6.116, 23.95], [2.077, 4.413, 18.229], [6.095, 9.834, 18.655], [10.241, 4.364, 24.319], [0.426, 7.827, 20.564], [10.238, 0.867, 24.318], [4.986, 4.366, 24.344], [6.245, 8.042, 20.645], [4.944, 2.619, 22.387], [6.181, 0.851, 20.762], [8.523, 9.265, 18.97], [4.785, 9.68, 20.217], [2.911, 6.164, 18.858], [2.226, 2.611, 22.572], [6.924, 7.855, 18.667], [1.11, 7.863, 22.848], [8.947, 9.617, 23.95], [7.494, 0.769, 18.946], [7.47, 6.118, 22.571], [7.134, 9.642, 14.436], [8.301, 6.427, 19.507], [7.801, 7.867, 24.385], [6.356, 4.368, 22.869], [10.196, 9.617, 22.363], [2.622, 8.097, 16.043], [3.417, 9.775, 18.547], [6.383, 2.652, 18.828], [3.656, 1.063, 20.203], [3.242, 9.391, 13.91], [5.298, 2.906, 13.68], [9.278, 9.52, 16.099], [7.726, 4.544, 17.232], [5.374, 7.796, 14.773], [2.804, 4.702, 16.488], [9.247, 3.056, 16.209], [0.751, 2.56, 15.612], [8.667, 0.502, 12.417], [6.348, 6.7, 11.983], [5.178, 3.655, 16.186], [7.901, 7.243, 16.851], [6.898, 1.141, 13.633], [1.336, 5.849, 14.412], [7.535, 4.558, 12.791], [8.28, 8.479, 12.246]]}, "run_times": ["melt and quench of 2 cells with the learned potential PET-MAD, 64 runs (161 atoms): 1,936 to 6,638 s each on 4 vCPUs (AMD EPYC, Intel Xeon).", "r²SCAN relaxation, 128 runs (161 atoms): 107 to 960 s each on 16 vCPUs (AMD EPYC, Intel Xeon).", "HSE06 single point, 4 runs (161 atoms): 423 to 945 s each on 16 vCPUs (AMD EPYC, Intel Xeon)."]}